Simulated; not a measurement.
{"formula": "Rb2CuFeSe4", "space_group": "Fddd", "property": "plasma frequency and Fermi velocity", "method": {"name": "r²SCAN+rVV10", "program": "The DFT code and BoltzTraP2 26.3.1", "known_error": "In our tests on 28 metals, its plasma frequencies missed the measured ones by 13% in the median and were mostly too high, most of all in the magnets Fe and FeSn, at 1.7 and 2.6 times the measured."}, "notes": ["BoltzTraP2 interpolated the bands from 237 irreducible k-points. The sums over the Fermi surface are at 300 K, without spin–orbit coupling. The plasma frequency is Drude's, unscreened. All electrons are taken to have one mean free path λ, which isn't calculated. Correlations that make electrons heavier are left out.", "These are the figures of the magnetic order that is given, and can change much with that order.", "The remaining notes are on the crystal's structure and ground state.", "Without a U, r²SCAN+rVV10 can turn an insulating sulfide or selenide with moments into a metal, as r²SCAN did GaV₄S₈ in our tests, though most such metals had no gap in HSE06 either.", "r²SCAN+rVV10 can give a metal moments that are too large, or that the real one lacks, and can choose the wrong order."], "caution": "Some of these results are doubtful; see the notes after them.", "structure": {"origin_choice": 2, "cell": {"a": 5.694, "b": 13.43, "c": 22.968}, "sites": [["Rb", "16g", 0.125, 0.125, 0.4415], ["Cu", "8a", 0.125, 0.125, 0.125], ["Fe", "8b", 0.125, 0.125, 0.625], ["Se", "32h", 0.1149, 0.2785, 0.9336]], "relaxed_in": "r²SCAN+rVV10", "starting_structure": "a calculated one from the Alexandria database"}, "values": {"plasma_frequency_eV": 1.25, "rms_fermi_velocity_1e5_m_per_s": 2.76, "resistivity_times_mean_free_path_1e-16_ohm_m2": 92.5, "lowest_plasma_frequency_eV": 1.18, "highest_plasma_frequency_eV": 1.3, "resistivity_times_mean_free_path_along_best_axis_1e-16_ohm_m2": 83.2, "resistivity_times_mean_free_path_along_worst_axis_1e-16_ohm_m2": 98.1, "spin_polarisation_of_current_percent": 100}, "ground_state": {"method": "r²SCAN+rVV10", "program": "dft", "energy_above_hull_meV_per_atom": 71, "magnetic_order": "ferromagnetic"}, "notes_on_the_results": {"notes": ["The plasma frequency is 1.30 eV along a, 1.26 along c and 1.18 along b, with a root mean square of 1.25.", "The resistivity times λ is 83.2 × 10⁻¹⁶ Ω m² along a, 97.9 along c and 98.1 along b, with a harmonic mean of 92.5.", "The mean plasma frequency is 1.25 eV for the majority spin and 0.01 eV for the minority spin, which add in squares. In these sums the two spins have 0.21 and 0.00 states per eV and atom. With one relaxation time, the current's spin polarisation is 100%, in favour of the majority spin.", "In this method it has few carriers, whose number rests on a slight overlap of the bands, so these figures are only rough."]}, "run_times": {"this_property": ["r²SCAN+rVV10 single point with band energies, 5 runs (16 atoms, 225 k-points, spin-polarised): from 41 s (bands at 42 k-points) to 3.4 min (bands at 320 k-points) on 16 vCPUs (Intel Xeon), summing to 9.4 min.", "BoltzTraP2, band interpolation and Boltzmann transport, 3 runs (16 atoms): from 4 s (15 bands, 42 irreducible k-points) to 4 s (15 bands, 237 irreducible k-points) on 4 vCPUs (AMD EPYC), summing to 12 s.", "Together these used 2.5 vCPU-hours."]}}